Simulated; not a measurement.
{"what": "The passage of one Fe atom through monolayer 1H-WS₂ with two neighbouring S vacancies in the upper face.", "series": ["Metals through monolayer 1H-WS₂ with two neighbouring S vacancies in the upper face (the metal changes)", "Fe through openings in monolayer 1H-WS₂ (the opening changes)"], "method": "Plane-wave PAW DFT in our DFT code, with a smooth cutoff about 510 eV, Gaussian smearing of 0.01 eV, a dipole correction and a search for lower electronic states at each minimum and top. Structures, and every value that names no other method, are from r²SCAN+rVV10 on Γ alone, at its own lattice constant. The values of HSE06+rVV10, rev-vdW-DF2, RPBE are single points at those structures, and not their own minima or saddles. HSE06's rVV10 has our DFT code's own fitted damping. RPBE has no dispersion. Each value under energies includes the change that r²SCAN+rVV10 gave on a Γ-centred 3×3 k-mesh. The periodic cell is neutral, with one guest, and the sheet free-standing, with no substrate, metal film or field. Energies are static, with no zero-point or thermal terms, and with collinear spin and no spin–orbit coupling.", "search": "The learned potential PET-MAD-S 1.6 proposed the structures: it dropped the atom on up to ten spots of each face (or of one, where they're alike) and put it at 16 random places in the sheet, all within 2.3 Å of the defect's middle, and relaxed 14 ways through, of which 3 had their minima relaxed in DFT. The minima and tops given here were then relaxed in r²SCAN+rVV10, with every atom free and the cell fixed, the tops by a climbing elastic band. The atom was also dropped into the widest channel in r²SCAN+rVV10 itself. The path is the lowest over all those hops, which may be joined through copies by symmetry. Hops that looked far lower than the highest weren't climbed. No path was tried on which the atom stays behind in place of one of the sheet's, so a lower route may exist.", "lab_check": "The barriers are unchecked, as we found no measured one for a metal's passage through a known opening. Against related measurements, mostly on supported sheets or bulk crystals, r²SCAN+rVV10 missed two of our marks. Taking a top under the free atom's energy plus 0.3 eV as passable, it gave 4 of 5 reported outcomes (3 of them inferred with DFT's help), but not the only one that was blocked, Au at bilayer silica. For K on graphene it gave a binding 46% (0.46 eV) stronger, and a height just over 7% lower, than those on graphite, against marks of 25% and 7%. It met our marks on 6 bond lengths in graphene's holes (1.2% off on average; 4 are EXAFS fits of N-doped carbon powders) and on adatoms' sites and magnetism (5 of 6 right, but not Co's site).", "known_errors": "The search can miss a lower path or minimum. A second one, with other random starts and twice the effort, moved 5 of 58 random cases' barriers by over 0.1 eV: one down by 0.4 eV (53%), and four up by 8 to 14%. Another learned potential led DFT to a barrier over 0.1 eV lower in 2 of 27 (by 4 to 5%), and to such a deeper minimum in 1 of 28 (by 7% of its binding). Cells about twice as large moved 10 barriers by 0.05 eV on average (1.5% of their mean, but 45% of the smallest), and their binding energies by up to 7%, though the cases that depend most on the k-mesh weren't among them. In 4 cases VASP, on the same structures, differed by up to 0.02 eV in the barrier (at most 8%) and up to 0.13 eV in the binding energy (29% of that one).", "definitions": "A minimum counts if the guest has pulled none of the sheet's atoms from its place and lies within 3.1 Å of the defect's axis, or else only where no other was found. A landing is the lowest such one that an atom dropped from that side relaxed into, which can lie within the sheet, or at which the proposed paths stopped at over 2.1 Å from the middle on that side, if the way from there has the same top. A barrier is the path's top over that landing, so it leaves out the energy to get away again afterwards. The binding energy is the free atom's and the empty sheet's, less that of the deepest minimum that counts, which needn't lie on the path. A height is over the sheet's middle plane, as that lies about the atom. The solid metal is bcc Fe.", "empty_sheet": {"cell": "W27S52", "unstrained_lattice_constant_A": 3.17, "faces_are_alike": false, "widest_straight_channel_radius_to_the_nuclei_A": 1.66, "cell_moment_muB": {"r²SCAN+rVV10": 0.0, "HSE06+rVV10": 0.0, "rev-vdW-DF2": 0.0, "RPBE": 0.0}, "highest_filled_and_lowest_empty_level_from_the_upper_vacuum_eV": {"r²SCAN+rVV10": [-5.89, -4.6], "HSE06+rVV10": [-6.15, -4.44]}, "about": "This is the lowest form that was found from starts near the plain cut. One whose atoms have hopped to other sites could be lower.", "largest_move_as_the_opening_relaxed_A": 0.27}, "free_atom_moment_muB": {"r²SCAN+rVV10": 4.0, "HSE06+rVV10": 4.0, "rev-vdW-DF2": 4.0, "RPBE": 4.0}, "energies": {"barrier_from_above_eV": {"r²SCAN+rVV10": 3.68, "HSE06+rVV10": 4.03, "rev-vdW-DF2": 3.3, "RPBE": 3.71}, "barrier_from_below_eV": {"r²SCAN+rVV10": 1.9, "HSE06+rVV10": 2.41, "rev-vdW-DF2": 1.49, "RPBE": 1.95}, "binding_energy_eV": {"r²SCAN+rVV10": 3.85, "HSE06+rVV10": 3.07, "rev-vdW-DF2": 3.94, "RPBE": 3.23}, "top_over_the_free_atom_eV": {"r²SCAN+rVV10": -0.16, "HSE06+rVV10": 0.95, "rev-vdW-DF2": -0.64, "RPBE": 0.49}, "deepest_minimum_over_the_solid_metal_eV": {"r²SCAN+rVV10": 1.04}, "top_over_the_solid_metal_eV": {"r²SCAN+rVV10": 4.72}, "deepest_minimum_over_an_adatom_on_the_perfect_sheet_eV": {"r²SCAN+rVV10": -2.19, "HSE06+rVV10": -2.45, "rev-vdW-DF2": -1.99, "RPBE": -2.01}, "top_over_an_adatom_on_the_perfect_sheet_eV": {"r²SCAN+rVV10": 1.49, "HSE06+rVV10": 1.58, "rev-vdW-DF2": 1.31, "RPBE": 1.7}}, "agreement": {"barrier_from_above": "The 4 functionals span 0.73 eV (20% of r²SCAN+rVV10's value), and agree on the sign.", "binding_energy": "The 4 functionals span 0.87 eV (23% of r²SCAN+rVV10's value), and agree on the sign.", "top_over_the_free_atom": "The 4 functionals span 1.59 eV (994% of r²SCAN+rVV10's value), and differ in sign."}, "rates": {"about": "log₁₀ of the passages a second of an atom at the upper landing, by Arrhenius's law with an assumed, and not calculated, attempt frequency of 10¹³ per second. It leaves out getting away on the far side, and the atom's leaving by easier ways.", "at_100_C": {"r²SCAN+rVV10": -36.7, "HSE06+rVV10": -41.4, "rev-vdW-DF2": -31.6, "RPBE": -37.1, "spread_in_decades": 9.9}, "at_400_C": {"r²SCAN+rVV10": -14.6, "HSE06+rVV10": -17.2, "rev-vdW-DF2": -11.7, "RPBE": -14.8, "spread_in_decades": 5.5}}, "landing_from_above": {"height_A": 1.82, "nearest_neighbours_A": {"W": [2.43, 2.52, 2.77]}, "guest_hirshfeld_moment_muB": 2.77, "guest_bader_charge_e": 0.36, "largest_move_of_a_sheet_atom_A": 0.1, "cell_moment_muB": {"r²SCAN+rVV10": 2.0, "HSE06+rVV10": 2.0, "rev-vdW-DF2": 2.0, "RPBE": 2.0}, "highest_filled_and_lowest_empty_level_from_the_upper_vacuum_eV": {"r²SCAN+rVV10": [-4.99, -4.4], "HSE06+rVV10": [-5.45, -4.25]}}, "landing_from_below": {"height_A": -2.64, "nearest_neighbours_A": {"S": [2.19, 2.2, 2.25], "W": [2.61]}, "guest_hirshfeld_moment_muB": 2.75, "guest_bader_charge_e": 0.77, "largest_move_of_a_sheet_atom_A": 0.15, "cell_moment_muB": {"r²SCAN+rVV10": 2.0, "HSE06+rVV10": 2.0, "rev-vdW-DF2": 2.0, "RPBE": 2.0}, "highest_filled_and_lowest_empty_level_from_the_upper_vacuum_eV": {"r²SCAN+rVV10": [-5.14, -4.58], "HSE06+rVV10": [-5.32, -4.4]}}, "top_of_the_path": {"height_A": 0.0, "nearest_neighbours_A": {"S": [2.15, 2.29, 2.44], "W": [2.26, 2.41, 2.71, 2.77]}, "guest_hirshfeld_moment_muB": 1.7, "guest_bader_charge_e": 0.28, "sheet_bonds_opened": ["S–W from 2.37 to 3.82 Å"], "sheet_bonds_made": ["S–W from 3.99 to 2.71 Å"], "largest_move_of_a_sheet_atom_A": 1.4, "cell_moment_muB": {"r²SCAN+rVV10": 2.0, "HSE06+rVV10": 2.0, "rev-vdW-DF2": 0.0, "RPBE": 2.0}, "highest_filled_and_lowest_empty_level_from_the_upper_vacuum_eV": {"r²SCAN+rVV10": [-5.47, -4.81], "HSE06+rVV10": [-5.79, -4.62]}, "energy_of_bending_the_sheet_alone_eV": 5.06}, "path": {"about": "From above to below, in r²SCAN+rVV10, without the finer mesh. Energies count from the landing from above, and the images' include the smearing's entropy.", "steps": [{"minimum_eV": 0.0, "height_A": 1.82, "nearest_neighbours_A": {"W": [2.43, 2.52, 2.77]}}, {"hop": "climbed", "top_eV": 3.64, "images_height_A": [1.82, 1.2, 0.68, 0.0, -0.43, -0.91, -1.38, -1.92, -2.62], "images_eV": [0.0, 1.96, 3.27, 3.64, 3.1, 3.13, 3.05, 2.84, 1.83], "images_cell_moment_muB": [2.0, 2.0, 2.0, 2.0, 0.0, 0.0, 2.0, 2.0, 2.0]}, {"minimum_eV": 1.83, "height_A": -2.62, "nearest_neighbours_A": {"S": [2.17, 2.23, 2.23], "W": [2.58]}}, {"hop": "climbed", "top_eV": 3.38, "images_height_A": [-2.62, -2.13, -1.45, -1.19, -1.23, -1.43, -1.73, -2.06, -2.58], "images_eV": [1.83, 2.61, 3.07, 3.1, 3.38, 3.09, 2.73, 2.49, 2.1], "images_cell_moment_muB": [2.0, 2.0, 2.0, 2.0, 2.0, 2.0, 2.0, 2.0, 2.0]}, {"minimum_eV": 2.1, "height_A": -2.58, "nearest_neighbours_A": {"S": [2.17, 2.17, 2.19], "W": [3.09, 3.09, 3.1]}}, {"hop": "climbed", "top_eV": 2.39, "images_height_A": [-2.58, -2.77, -2.9, -2.78, -2.64], "images_eV": [2.1, 2.25, 2.39, 2.09, 1.78], "images_cell_moment_muB": [2.0, 2.0, 2.0, 2.0, 2.0]}, {"minimum_eV": 1.78, "height_A": -2.64, "nearest_neighbours_A": {"S": [2.19, 2.2, 2.25], "W": [2.61]}}], "crosses_this_far_from_the_axis_A": 1.4, "higher_paths_tops_eV": [4.06, 4.26]}, "structures": {"about": "Cartesian positions in Å, from r²SCAN+rVV10, of the guest and of 24 of the sheet's atoms about its way.", "cell": [[14.265, 8.236, 0.0], [-14.265, 8.236, 0.0], [0.0, 0.0, 17.0]], "empty": ["W 2.26 -0.50 -0.12", "S 3.82 -1.36 1.51", "S 3.96 -1.36 -1.60", "S -3.84 1.38 1.53", "S -3.96 1.39 -1.59", "W -0.72 -0.42 -0.20", "S 0.77 -1.39 -1.75", "W -2.30 2.25 -0.09", "S -0.82 1.36 -1.75", "S -2.33 4.03 1.52", "S -2.40 4.11 -1.60", "W 0.70 2.21 -0.12", "S 2.15 1.24 1.50", "S 2.37 1.37 -1.62", "W -0.79 5.00 -0.03", "S 0.73 3.99 1.51", "S 0.80 4.10 -1.60", "W -2.32 -3.15 -0.02", "S -0.73 -4.01 1.53", "S -0.77 -4.12 -1.59", "W 0.80 -3.12 -0.10", "W -3.89 -0.43 -0.02", "S -2.17 -1.25 1.49", "S -2.35 -1.36 -1.65"], "landing_from_above": ["Fe -0.52 1.01 1.64", "W 2.25 -0.53 -0.12", "S 3.81 -1.38 1.52", "S 3.96 -1.36 -1.59", "S -3.85 1.37 1.54", "S -3.96 1.38 -1.59", "W -0.71 -0.45 -0.29", "S 0.82 -1.42 -1.82", "W -2.31 2.25 -0.08", "S -0.82 1.39 -1.77", "S -2.32 4.05 1.53", "S -2.39 4.13 -1.58", "W 0.73 2.26 -0.17", "S 2.09 1.21 1.53", "S 2.40 1.34 -1.63", "W -0.80 5.03 -0.03", "S 0.74 4.02 1.50", "S 0.80 4.16 -1.63", "W -2.31 -3.15 -0.03", "S -0.70 -4.00 1.51", "S -0.79 -4.13 -1.61", "W 0.82 -3.14 -0.15", "W -3.90 -0.43 -0.02", "S -2.14 -1.22 1.47", "S -2.41 -1.40 -1.69"], "landing_from_below": ["Fe 0.85 2.30 -2.79", "W 2.30 -0.54 -0.16", "S 3.82 -1.37 1.51", "S 4.00 -1.39 -1.62", "S -3.84 1.39 1.53", "S -4.01 1.39 -1.59", "W -0.72 -0.40 -0.23", "S 0.77 -1.40 -1.77", "W -2.35 2.29 -0.13", "S -0.94 1.33 -1.83", "S -2.34 4.04 1.51", "S -2.43 4.15 -1.63", "W 0.70 2.13 -0.19", "S 2.15 1.22 1.45", "S 2.48 1.32 -1.70", "W -0.83 5.00 -0.06", "S 0.72 3.93 1.43", "S 0.81 4.19 -1.67", "W -2.31 -3.15 -0.01", "S -0.71 -4.00 1.54", "S -0.77 -4.12 -1.57", "W 0.81 -3.11 -0.09", "W -3.90 -0.42 -0.02", "S -2.14 -1.23 1.48", "S -2.37 -1.37 -1.64"], "top_of_the_path": ["Fe -1.38 0.38 0.05", "W 2.35 -0.54 -0.10", "S 3.87 -1.43 1.49", "S 4.00 -1.38 -1.64", "S -3.93 1.49 1.51", "S -4.07 1.43 -1.64", "W -0.13 -1.43 0.57", "S 0.82 -1.53 -1.60", "W -2.49 2.51 -0.17", "S -0.93 1.55 -1.69", "S -2.40 4.17 1.52", "S -2.46 4.32 -1.68", "W 0.64 2.27 -0.11", "S 2.14 1.25 1.50", "S 2.30 1.35 -1.59", "W -0.84 5.06 -0.04", "S 0.68 4.02 1.52", "S 0.78 4.13 -1.59", "W -2.36 -3.17 0.05", "S -0.62 -3.90 1.56", "S -0.86 -4.18 -1.64", "W 0.98 -3.47 -0.28", "W -3.99 -0.37 0.01", "S -2.31 -1.17 1.69", "S -2.21 -1.24 -1.34"]}, "run_times": ["relaxation with r²SCAN+rVV10 in our DFT code (3 atoms): 5 s on 8 vCPUs (AMD EPYC).", "starting structures, relaxed by the learned potential PET-MAD-S 1.6 (79 atoms): 59 s on 4 vCPUs (AMD EPYC).", "r²SCAN+rVV10 relaxations in our DFT code, with searches for lower electronic states, 31 runs (79 to 80 atoms): 67 to 2,160 s each on 16 vCPUs (AMD EPYC, AMD EPYC 9755, Intel Xeon).", "a search for resting places and paths, by the learned potential PET-MAD-S 1.6 (80 atoms): 1,764 s on 8 vCPUs (AMD EPYC).", "r²SCAN+rVV10 climbing elastic band in our DFT code, with a search for lower electronic states at its top, 8 runs (80 atoms): 1,665 to 6,929 s each on 16 vCPUs (AMD EPYC, Intel Xeon).", "single points in our DFT code, with searches for lower electronic states, by r²SCAN+rVV10, rev-vdW-DF2, RPBE, 5 runs (1 to 80 atoms): 396 to 1,197 s each on 16 vCPUs (AMD EPYC, Intel Xeon).", "HSE06+rVV10 single point in our DFT code, started from r²SCAN+rVV10's, with searches for lower electronic states, 3 runs (80 atoms): 57 to 113 s each on one H100.", "single points in our DFT code, with searches for lower electronic states, by r²SCAN+rVV10 (79 atoms): 297 s on 16 vCPUs (AMD EPYC).", "HSE06+rVV10 single point in our DFT code, started from r²SCAN+rVV10's, with searches for lower electronic states, 2 runs (1 to 79 atoms): 28 to 53 s each on one H200.", "r²SCAN+rVV10 relaxation of the solid metal in our DFT code (1 atoms): 9 s on 8 vCPUs (AMD EPYC)."]}